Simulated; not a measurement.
{"formula": "Cs2UF8", "space_group": "Imm2", "property": "electric field gradients and quadrupole couplings", "method": {"name": "r²SCAN", "program": "dft", "known_error": "In our tests on 74 crystals, 83 quadrupole couplings of various elements lay typically 10% from the measured ones, and within 25% four times in five, though small ones can be far off."}, "notes": ["The gradients are for atoms at rest. Vzz is the tensor's principal value of largest size. A coupling is the size of eQVzz/h, for the isotope's tabulated quadrupole moment Q (Stone, IAEA, INDC(NDS)-0833, 2021). A site's number counts its element's sites in the structure's order. The gradients are calculated with harder PAW data than usual, which can change the gradients at elements other than U by about a tenth.", "Spin–orbit coupling is left out, which can move the gradients at and beside U. In our tests it moved some heavy elements' by next to nothing, and Bi's in Bi₂Se₃ by over half.", "The remaining notes are on the crystal's structure and ground state.", "In our tests against measurement, r²SCAN bound uranium's fluorides and chlorides too strongly, by 0.06 to 0.24 eV per atom, and most at its highest valences.", "Where empty 5f levels set the gap, that in r²SCAN can be far narrower than a hybrid functional's, and we haven't tested it against measurement.", "With spin–orbit coupling a gap in r²SCAN is usually too narrow, so it needn't be nearer the real one than the gap without."], "caution": "The crystal's structure or ground state is in some doubt; see the notes after the results.", "values": {"sites": {"Cs": {"Vzz_1e21_V_per_m2": -10.6, "asymmetry": 0.55, "isotope": "133Cs", "quadrupole_coupling_size_MHz": 0.877, "highest_NQR_line_MHz": 0.182}, "U": {"Vzz_1e21_V_per_m2": 61.0, "asymmetry": 0.03, "Vzz_axis": "along c"}, "F1": {"Vzz_1e21_V_per_m2": 5.95, "asymmetry": 0.15}, "F2": {"Vzz_1e21_V_per_m2": 6.45, "asymmetry": 0.07}, "F3": {"Vzz_1e21_V_per_m2": 6.01, "asymmetry": 0.24}}}, "structure": {"cell": {"a": 6.333, "b": 13.116, "c": 5.295}, "sites": [["Cs", "4d", 0, 0.3173, 0], ["U", "2a", 0, 0, 0.1441], ["F", "4c", 0.2655, 0, 0.3812], ["F", "4d", 0, 0.1414, 0.3572], ["F", "8e", 0.202, 0.0975, 0.9343]], "relaxed_in": "r²SCAN", "starting_structure": "a guess, made by putting other elements into another crystal's structure, and relaxing or resizing it with learned potentials"}, "ground_state": {"method": "r²SCAN", "program": "dft", "energy_above_hull_meV_per_atom": 0, "magnetic_order": "none"}, "notes_on_the_results": {"notes": ["The remaining notes are on the crystal's structure and ground state.", "The crystal's relaxation moved far from the starting structure."]}, "run_times": {"this_property": ["r²SCAN single point with electric field gradients (11 atoms, 160 k-points, 800 eV cutoff): 95 s on 4 vCPUs (Intel Xeon)."]}}